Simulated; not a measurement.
{"material": "amorphous Si₈₈C₁₂ at 2.352 g/cm³", "family": "covalent amorphous films", "design": {"base": "Si", "second": "C", "second_percent": 12, "third": null, "third_percent": 0, "fourth": null, "fourth_percent": 0, "packing": 99}, "nominal_atomic_percent": {"C": 12.0, "Si": 88.0}, "method": "One cell of this glass, which learned potentials quenched from the melt and DFT then relaxed. One cell's values scatter about the glass's. Springs hindered gas molecules from forming while it was hot, and where there is Si they also hinder any O from bonding to C or H. The density is an input. So fast a quench leaves far more dangling bonds than a real film has, and the composition may really crystallise or unmix. VASP then calculated the cells in r²SCAN+rVV10 at one k-point, without spin. A cell counts as relaxed if no force is over 0.15 eV/Å. A learned potential proposes how the ions follow a strain or a field, and directions in which it slides are pinned. That can leave one cell's modulus a fifth too high. The moduli are Voigt's averages, an upper bound. Neighbours are counted within 0.4 Å of the sum of their covalent radii but not across four-membered rings, and their means are over the atoms other than hydrogen. The mean bond length averages each kind of bond's median, and leaves out bonds to hydrogen. The formation energy is from the elements' crystals and molecules, whose runs had their own cutoff and k-meshes, with no correction. The electrons' responses are plain r²SCAN's. The spectrum is of independent electrons on a finer mesh, with the empty bands raised by HSE06's shift. The index is at 633 nm, from ε∞ in a finite field, with that spectrum's dispersion. A defect's absorption can pull a cell's index below √ε∞.", "check_against_measurements": {"summary": "Against measurements on deposited films, at their measured densities, this method's mean error, and its root-mean-square error in a change, were: Young's modulus 15% high and 31% (9 cases, and 4 with no value); index 31% high and 76% (10 cases, and 7 with no value); dielectric constant κ 4% low and 23% (13 cases, and 1 with no value). Over amorphous materials of all sorts, they were 1% high and 2% for 50 bond lengths, and 1% high and 13% for 53 coordination numbers. The index did no better than predicting no change. No formation energy or thermal conductivity was compared.", "properties": {"Young's modulus": {"bar": "missed, with an error in a change of 31%, against a bar of 22% and 143% for predicting no change", "least_change_taken_as_resolved": "37%"}, "dielectric constant κ": {"bar": "missed, with an error in a change of 23%, against a bar of 15% and 40% for predicting no change", "least_change_taken_as_resolved": "27%"}, "mean bond length": {"bar": "missed, with an error in a change of 2.7% among films, against a bar of 2% and 22% for predicting no change", "least_change_taken_as_resolved": "4%"}, "mean coordination number": {"bar": "missed, with an error in a change of 13% (15% among films), against a bar of 10% and 69% for predicting no change", "least_change_taken_as_resolved": "17%"}}, "failed": {"refractive index": "an error in a change of 76%, against a bar of 3.5% and 18% for predicting no change"}}, "atoms_in_the_cell": {"C": 12, "Si": 88}, "density_g_per_cm3": 2.352, "youngs_modulus_gpa": 134.183, "mean_coordination": 3.98, "mean_bond_length_angstrom": 2.284, "formation_energy_ev_per_atom": 0.278, "pressure_gpa": -3.192, "bulk_modulus_gpa": 78.799, "shear_modulus_gpa": 55.165, "failures": [], "structure_from_the_learned_potential": {"cubic_cell_side_angstrom": 12.269, "positions_angstrom": {"C": [[1.753, 9.017, 7.87], [3.384, 11.363, 6.496], [0.625, 4.647, 4.139], [3.957, 8.414, 5.589], [1.542, 6.469, 6.392], [4.492, 9.877, 8.93], [3.874, 6.879, 8.239], [2.944, 0.042, 3.428], [1.463, 9.837, 4.679], [0.593, 0.387, 5.487], [3.224, 9.367, 2.198], [2.44, 6.836, 3.425]], "Si": [[5.459, 5.566, 4.298], [6.346, 0.851, 4.086], [8.457, 7.301, 3.036], [9.155, 5.59, 6.623], [10.85, 2.261, 8.894], [0.497, 3.901, 9.094], [5.696, 7.506, 5.534], [0.271, 5.488, 7.254], [10.304, 10.988, 3.655], [9.852, 2.189, 11.012], [6.72, 2.148, 0.497], [1.165, 8.473, 9.712], [0.016, 11.781, 7.089], [7.136, 6.613, 7.325], [4.3, 0.672, 7.074], [2.028, 0.879, 0.079], [7.477, 11.475, 10.555], [10.068, 2.618, 5.254], [8.921, 3.404, 3.328], [11.283, 0.719, 4.408], [10.835, 0.667, 0.285], [11.37, 7.291, 9.988], [4.117, 1.597, 3.515], [7.242, 2.613, 8.283], [3.969, 0.217, 11.193], [9.295, 10.212, 9.649], [8.703, 7.783, 0.71], [4.423, 8.025, 9.48], [9.309, 3.279, 7.366], [0.389, 9.768, 11.615], [7.625, 1.591, 10.544], [5.313, 0.22, 0.85], [10.691, 6.856, 7.812], [0.564, 9.553, 6.414], [5.209, 10.678, 10.45], [6.594, 5.536, 10.852], [3.339, 1.312, 9.147], [7.247, 8.892, 4.329], [1.371, 3.162, 3.286], [8.066, 11.568, 7.073], [11.909, 1.729, 2.302], [12.091, 5.27, 10.896], [0.316, 10.296, 3.172], [1.714, 5.609, 12.237], [9.013, 9.998, 5.461], [2.826, 8.601, 4.011], [10.373, 8.902, 11.415], [4.053, 5.09, 8.165], [1.973, 5.709, 4.829], [3.937, 6.05, 2.566], [7.702, 8.533, 8.709], [6.582, 1.056, 6.532], [7.328, 5.169, 2.938], [4.192, 8.09, 1.108], [2.86, 10.506, 8.156], [1.153, 6.832, 2.006], [2.589, 3.33, 12.119], [1.397, 9.121, 1.443], [2.149, 11.58, 5.03], [10.75, 8.461, 6.116], [10.145, 6.695, 4.611], [6.473, 8.783, 0.424], [6.443, 7.833, 10.559], [2.802, 3.539, 9.641], [6.297, 4.754, 8.649], [3.553, 2.341, 5.654], [0.357, 12.055, 11.194], [6.598, 4.504, 0.738], [3.448, 3.563, 2.073], [4.065, 11.07, 2.482], [8.551, 5.618, 12.053], [5.874, 10.79, 3.959], [1.282, 2.119, 5.494], [11.704, 5.657, 3.138], [12.046, 3.874, 5.614], [2.904, 7.512, 11.247], [4.702, 10.137, 5.901], [3.911, 4.581, 5.809], [2.776, 7.654, 7.029], [10.17, 12.093, 8.206], [10.748, 3.865, 1.975], [6.119, 10.041, 7.818], [7.207, 11.042, 0.569], [9.19, 11.857, 1.703], [1.411, 12.196, 9.003], [10.347, 4.224, 12.004], [7.959, 1.488, 2.444], [1.466, 0.106, 2.263]]}}, "structure_relaxed_by_dft": {"cubic_cell_side_angstrom": 12.269, "positions_angstrom": {"C": [[1.741, 9.009, 7.879], [3.375, 11.367, 6.498], [0.627, 4.65, 4.142], [3.952, 8.421, 5.58], [1.502, 6.529, 6.353], [4.487, 9.869, 8.903], [3.928, 6.895, 8.181], [2.95, 0.029, 3.417], [1.458, 9.831, 4.674], [0.593, 0.385, 5.487], [3.227, 9.35, 2.197], [2.444, 6.825, 3.42]], "Si": [[5.481, 5.531, 4.318], [6.373, 0.856, 4.071], [8.449, 7.303, 3.059], [9.147, 5.579, 6.63], [10.883, 2.268, 8.911], [0.536, 3.91, 9.063], [5.675, 7.482, 5.547], [0.271, 5.535, 7.248], [10.296, 10.967, 3.649], [9.837, 2.198, 11.01], [6.77, 2.165, 0.501], [1.155, 8.454, 9.708], [0.023, 11.764, 7.093], [7.129, 6.632, 7.326], [4.304, 0.677, 7.072], [1.968, 0.896, 0.086], [7.456, 11.493, 10.547], [10.102, 2.609, 5.277], [8.954, 3.384, 3.346], [11.269, 0.703, 4.415], [10.808, 0.667, 0.263], [11.359, 7.278, 9.994], [4.141, 1.582, 3.475], [7.238, 2.614, 8.275], [3.94, 0.266, 11.274], [9.269, 10.211, 9.647], [8.704, 7.777, 0.735], [4.437, 8.01, 9.479], [9.319, 3.266, 7.379], [0.392, 9.749, 11.622], [7.602, 1.607, 10.527], [5.326, 0.269, 0.874], [10.671, 6.852, 7.828], [0.557, 9.533, 6.412], [5.146, 10.896, 10.254], [6.639, 5.527, 10.86], [3.353, 1.324, 9.165], [7.227, 8.882, 4.343], [1.336, 3.151, 3.297], [8.086, 11.567, 7.081], [11.861, 1.702, 2.312], [12.103, 5.255, 10.893], [0.312, 10.306, 3.167], [1.722, 5.629, 12.231], [9.006, 9.994, 5.467], [2.822, 8.59, 4.01], [10.361, 8.892, 11.427], [4.086, 5.104, 8.132], [2.002, 5.698, 4.844], [3.948, 6.017, 2.569], [7.709, 8.51, 8.732], [6.586, 1.031, 6.531], [7.352, 5.156, 2.971], [4.188, 8.059, 1.101], [2.829, 10.508, 8.144], [1.149, 6.842, 1.996], [2.574, 3.347, 12.105], [1.378, 9.127, 1.459], [2.152, 11.573, 5.031], [10.739, 8.469, 6.136], [10.142, 6.709, 4.62], [6.482, 8.752, 0.442], [6.452, 7.825, 10.568], [2.837, 3.566, 9.628], [6.319, 4.755, 8.652], [3.578, 2.325, 5.616], [0.322, 12.03, 11.189], [6.573, 4.506, 0.774], [3.395, 3.55, 2.079], [4.068, 11.053, 2.471], [8.557, 5.588, 12.12], [5.869, 10.788, 3.967], [1.29, 2.114, 5.503], [11.717, 5.696, 3.155], [12.064, 3.881, 5.642], [2.91, 7.501, 11.227], [4.697, 10.135, 5.895], [3.921, 4.558, 5.797], [2.769, 7.651, 7.019], [10.187, 12.111, 8.22], [10.769, 3.897, 1.997], [6.15, 10.001, 7.773], [7.167, 11.027, 0.553], [9.17, 11.827, 1.684], [1.404, 12.224, 9.016], [10.357, 4.218, 12.02], [8.004, 1.486, 2.423], [1.457, 0.118, 2.273]]}}, "run_times": ["melt and quenches on learned NEPs in LAMMPS, and an anneal on PET-MAD-S 1.6, 6 runs (100 atoms): 3,875 to 4,755 s each on 4 vCPUs (AMD EPYC).", "r²SCAN+rVV10 relaxation in VASP, 6 runs (100 atoms): 617 to 1,150 s each on 16 vCPUs (AMD EPYC).", "a step, with no result, 4 runs: 37 to 101 s each on 16 vCPUs (AMD EPYC, Intel Xeon).", "r²SCAN+rVV10 elastic constants in VASP, 6 runs (100 atoms): 1,090 to 6,138 s each on 16 vCPUs (AMD EPYC, Intel Xeon).", "HSE06 levels in VASP, 4 runs (100 atoms): 128 to 1,031 s each on 16 vCPUs (AMD EPYC).", "r²SCAN optical spectrum in VASP, 4 runs (100 atoms): 567 to 660 s each on 16 vCPUs (AMD EPYC)."]}